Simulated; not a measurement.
{"formula": "Sr2GaNbO6", "space_group": "I4/m", "property": "infrared spectrum", "method": {"name": "r²SCAN, from the harmonic vibrations at Γ and the Born charges", "program": "dft", "known_error": "In our tests of r²SCAN on 200 measured infrared and Raman lines of 41 crystals, half of the frequencies were within 1.6% and nine in ten within 7%, soft ones worst, but no intensity was compared with a measurement."}, "notes": ["By symmetry, the optical modes are 3Ag + 3Bg + 3Eg, seen in Raman spectra alone; 4Au + 5Eu, seen in infrared spectra alone; and Bu, seen in neither.", "The lines are at their harmonic, transverse frequencies. Stability away from Γ wasn't calculated. Only some are described one by one, mostly the strongest. Intensities are areas, averaged over directions and for a mole of the formula as it's written. A relative one has the largest as 100, and is null where symmetry forbids the line. Brackets give the direction of the field that is absorbed. Only the main shares of the kinetic energy are given. A line with no motion named may still stretch bonds.", "The remaining notes are on the crystal's structure and ground state.", "In a wide-gap oxide of Ti, V, Nb, Ta, Mo or W, the gap in r²SCAN is typically 0 to 15% below the measured edge of absorption, by our tests."], "caution": "Some of these results are doubtful; see the notes after them.", "structure": {"cell": {"a": 5.562, "c": 7.928}, "sites": [["Sr", "4d", 0, 0.5, 0.25], ["Ga", "2a", 0, 0, 0], ["Nb", "2b", 0, 0, 0.5], ["O", "4e", 0, 0, 0.2501], ["O", "8h", 0.2219, 0.2778, 0]], "relaxed_in": "r²SCAN", "starting_structure": "a calculated one from the Materials Cloud three-dimensional crystals database, as copied in the data set Massive Atomic Diversity"}, "values": {"infrared_active_lines": 9, "strongest_line_cm-1": 238, "its_intensity_km_per_mol": 3296, "total_intensity_km_per_mol": 11531, "highest_polar_longitudinal_frequency_cm-1": 759, "lines": [{"frequency_cm-1": 20, "symmetry": "Eg", "relative_intensity": null, "raman_active": true, "kinetic_energy": "O 98%"}, {"frequency_cm-1": 139, "symmetry": "Eu (⊥ c)", "relative_intensity": 31, "raman_active": false, "kinetic_energy": "Sr 58%, O 26%"}, {"frequency_cm-1": 155, "symmetry": "Au (∥ c)", "relative_intensity": 12, "raman_active": false, "kinetic_energy": "Sr 59%, O 21%"}, {"frequency_cm-1": 238, "symmetry": "Eu (⊥ c)", "relative_intensity": 100, "raman_active": false, "kinetic_energy": "O 49%, Ga 45%"}, {"frequency_cm-1": 243, "symmetry": "Au (∥ c)", "relative_intensity": 61, "raman_active": false, "kinetic_energy": "Ga 50%, O 47%"}, {"frequency_cm-1": 329, "symmetry": "Au (∥ c)", "relative_intensity": 11, "raman_active": false, "kinetic_energy": "Nb 62%, Ga 25%"}, {"frequency_cm-1": 331, "symmetry": "Eu (⊥ c)", "relative_intensity": 21, "raman_active": false, "kinetic_energy": "Nb 60%, Ga 27%"}, {"frequency_cm-1": 605, "symmetry": "Eu (⊥ c)", "relative_intensity": 70, "raman_active": false, "kinetic_energy": "O 97%", "motion": "stretches Nb–O and Ga–O"}, {"frequency_cm-1": 606, "symmetry": "Au (∥ c)", "relative_intensity": 34, "raman_active": false, "kinetic_energy": "O 97%", "motion": "stretches Nb–O and Ga–O"}, {"frequency_cm-1": 835, "symmetry": "Ag", "relative_intensity": null, "raman_active": true, "kinetic_energy": "O 100%", "motion": "stretches Nb–O and Ga–O"}], "all_absorbing_lines_cm-1": [139, 155, 238, 243, 266, 329, 331, 605, 606], "their_relative_intensities": [31, 12, 100, 61, 10, 11, 21, 70, 34]}, "ground_state": {"method": "r²SCAN", "program": "dft", "energy_above_hull_meV_per_atom": 0, "magnetic_order": "none"}, "notes_on_the_results": {"notes": ["The Born charges, as means over directions and each element's atoms, are 2.53 for Sr, 4.30 for Ga, 6.54 for Nb and −2.65 for O.", "The lowest vibration at Γ, at 20 cm⁻¹, is too near zero to tell whether the crystal would distort."]}, "run_times": {"this_property": ["r²SCAN DFPT Γ-point phonons, permittivity and Born charges with their ground state (10 atoms, 4×4×4 k-mesh, 4×4×4 k-mesh for the field's response in a reduced basis): 67 s on 16 vCPUs (AMD EPYC)."]}}